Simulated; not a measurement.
{"formula": "LaScO3", "space_group": "Pnma", "property": "relaxed structure and ground state", "method": {"name": "PBE+D3", "program": "dft", "in_general": "The crystal is relaxed with density functional theory in a plane-wave PAW code, using PBE+D3, with spin. That is PBE, a GGA functional, with the D3(BJ) correction for dispersion forces. DFT starts from a learned potential's guess (PET-MAD or PET-OMat) where that lies near the starting structure, and from the starting structure too where the guess goes far. A few collinear magnetic orders are tried wherever a moment survives, and the relaxation keeps the starting symmetry unless such an order lowers it. All this is at 0 K, for perfectly ordered crystals, without zero-point energy, spin–orbit coupling or a Hubbard U."}, "values": {"volume_Å3_per_atom": 13.26, "density_g_per_cm3": 5.81, "formation_energy_eV_per_atom": -3.611, "band_gap_eV": 3.95, "least_direct_gap_eV": 3.95, "magnetic_order": "none"}, "structure": {"cell": {"a": 5.792, "b": 8.082, "c": 5.666}, "sites": [["La", "4c", 0.0453, 0.25, 0.4887], ["Sc", "4a", 0, 0, 0], ["O", "4c", 0.4666, 0.25, 0.6002], ["O", "8d", 0.2032, 0.5531, 0.7032]], "relaxed_in": "PBE+D3", "starting_structure": "a measured one from the Crystallography Open Database", "before_relaxation": {"space_group": "Pnma", "cell": {"a": 5.791, "b": 8.095, "c": 5.68}, "sites": [["La", "4c", 0.0428, 0.25, 0.49], ["Sc", "4a", 0, 0, 0], ["O", "4c", 0.4723, 0.25, 0.5968], ["O", "8d", 0.2042, 0.5521, 0.7073]]}}, "measured": ["Measured at an unlisted temperature: a = 5.791 Å, b = 8.095 Å and c = 5.680 Å (Liferovich and Mitchell, Journal of Solid State Chemistry 177, 2188, 2004; COD 1532823). The relaxed volume is 0.4% smaller. In the measured cell, the relaxed fractional coordinates put every atom within 0.04 Å of its measured place."], "notes_on_the_results": {"notes": ["Relaxed LaScO₃: space group Pnma, 20 atoms in the primitive cell, 13.26 Å³ per atom, 5.81 g/cm³", "Neighbours: La has 8 O at 2.37 to 2.88 Å [2 more O at 3.37 to 3.41 Å]. Sc has 6 O (2 at 2.10 and 4 at 2.11 Å) [ScO₆ octahedron]. O1 has 2 Sc at 2.11 Å (147° apart) and 2 La at 2.37 and 2.52 Å. O2 has 2 Sc at 2.10 and 2.11 Å (148° apart) and 3 La (1 at 2.41, 1 at 2.70 and 1 at 2.88 Å). The shortest La–Sc distance is 3.32 Å and La–La 3.96 Å.", "Formation energy: −3.611 eV per atom, from double hcp La (space group P6_3/mmc), hcp Sc (space group P6_3/mmc) and O₂ molecules.", "Magnetism: no moments survive from a start with parallel spins.", "Band gap (PBE+D3): 3.95 eV, direct, at Γ."]}, "run_times": {"this_calculation": ["PBE+D3 single point, 2 runs (20 atoms): 7 s (36 k-points, spin-polarised) and 9 s (150 k-points) on 4 vCPUs (AMD EPYC).", "PBE+D3 relaxation (20 atoms, 36 k-points, 5 steps): 8 s on 4 vCPUs (AMD EPYC).", "PBE+D3 single point with band energies (20 atoms, 36 k-points, bands at 72 k-points): 7 s on 16 vCPUs (AMD EPYC).", "PBE+D3 single point with band energies, 2 runs (20 atoms, 36 k-points): 10 s (bands at 19 k-points) and 12 s (bands at 15 k-points) on 4 vCPUs (AMD EPYC).", "s-dftd3, D3 dispersion energies at several volumes (20 atoms): 1 s on 4 vCPUs (Intel Xeon).", "Together these used 5.0 vCPU-minutes."]}}